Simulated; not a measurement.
{"formula": "ScInF4", "space_group": "C2/c", "property": "point defect", "of": {"defect": "F vacancy", "site": ["F", "8f", 0.1078, 0.1024, 0.9403]}, "method": {"name": "DD-RSH-CAM supercell at one k-point, with the atoms held where r²SCAN left them after a search in PBEsol, and corrected for its size", "program": "VASP 6.6.1, with our DFT code for the band gap and the permittivities, and pydefect 0.10.1 for the correction", "known_error": "Seven anion vacancies' levels were 0.2 eV from measured ones on average."}, "notes": ["A charge more negative than −1 would be unusual for this defect, and isn't counted.", "Only the nearest neighbours are listed, so longer bonds may be left out.", "The remaining notes are on the crystal's structure and ground state.", "The gap of a halide in r²SCAN is typically 25 to 35% too narrow, by our tests."], "caution": "Some of these results are doubtful; see the notes after them.", "values": {"host_band_gap_eV": 4.77, "stable_charges": [1, 0, -1], "further_charges_may_be_stable": true, "transition_levels": [{"charges": "+1/0", "above_valence_band_eV": 2.7, "below_conduction_band_eV": 2.07}, {"charges": "0/-1", "above_valence_band_eV": 3.24, "below_conduction_band_eV": 1.53}]}, "structure": {"cell": {"a": 13.426, "b": 5.235, "c": 5.733, "beta": 106.05}, "sites": [["Sc", "4c", 0.25, 0.25, 0], ["In", "4e", 0, 0.2521, 0.25], ["F", "8f", 0.1078, 0.1024, 0.9403], ["F", "8f", 0.2084, 0.4564, 0.6865]], "relaxed_in": "r²SCAN", "starting_structure": "a calculated one from the Alexandria database"}, "ground_state": {"method": "r²SCAN", "program": "our DFT code", "energy_above_hull_meV_per_atom": 16, "magnetic_order": "none"}, "notes_on_the_results": {"notes": ["Charges from +1 to −3 were calculated, in a supercell of 60 atoms whose images lie 10.3 Å apart. There, at one mean-value k-point, away from Γ, VASP relaxed 15 defect structures with PBEsol, and then, with r²SCAN, the best at each charge that the defect held. A relaxation stops, often at its first step in the second functional, once it is predicted to gain under 4 meV more in the first or 8 meV in the second, and that gain is counted. One that runs out of steps may have up to 50 meV left. The size correction (after Kumagai and Oba) uses a static permittivity of 13 to 39 by axis. Of two sites it is on the one that is lowest at a charge of +1, by 0.78 eV in PBEsol. Its other charges were started only there, and on another site its levels may differ.", "VASP then ran DD-RSH-CAM on five of the defect's structures and on the perfect cell, with the atoms held. Those are the states that were stable in r²SCAN or might become so, and the hybrid hasn't tested any other charge. The valence-band top is the perfect cell's highest level, moved by r²SCAN's step from its k-point to the true top, and the gap of 4.8 eV is DD-RSH-CAM's by our DFT code. DD-RSH-CAM's share of exact exchange falls from 100% at short range to 31% at long range, which is the inverse of the crystal's electronic permittivity, and is half way between at 0.4 Å.", "The study in r²SCAN has these doubts. At a charge of −3, but for the move of the conduction-band bottom to HSE06's, electrons are bound hardly more deeply than in the perfect crystal, if at all, and may lie on the host. So that charge isn't counted. Whether a charge more negative than −1 is stable isn't known, since that turns on an energy that this method can't give. The hybrid ran only on its structures, so a level beside a charge of −3 isn't settled here either.", "As the Fermi level rises through the gap, the defect's charge seems to go from +1 to 0, then −1, then −2, then −3. (+1/0) lies 2.70 eV above the valence-band top and 2.07 eV below the conduction-band bottom. (0/−1) lies 3.24 eV above the valence-band top and 1.53 eV below the conduction-band bottom. (−1/−2) isn't settled, and came out 3.89 eV above the valence-band top and 0.88 eV below the conduction-band bottom. (−2/−3) isn't settled, and came out 4.01 eV above the valence-band top and 0.76 eV below the conduction-band bottom.", "Counting from the valence-band top, the study from r²SCAN's energies, in HSE06's gap of 3.7 eV, has (+1/0) at 2.01 eV; (0/−1) at 2.50 eV; (−1/−3) at 3.14 eV. That puts (+1/0) 1.66 eV, (0/−1) 1.17 eV and (−1/−3) 0.54 eV below HSE06's conduction-band bottom. Not all of that study's levels are settled.", "At a charge of +1, its nearest Sc (at first 2.00 Å away) moves about 0.4 Å outwards, and its nearest In (at first 2.42 Å away) moves about 0.3 Å outwards. At a charge of 0, with one unpaired electron and 80% of the atoms' spin on two In and one Sc, its nearest Sc (at first 2.00 Å away) moves about 0.1 Å outwards, and its nearest In (at first 2.42 Å away) moves about 0.55 Å inwards. At a charge of −1, its nearest Sc (at first 2.00 Å away) moves about 0.05 Å inwards, and its nearest In (at first 2.42 Å away) moves about 0.55 Å inwards. At a charge of −2, with one unpaired electron and 75% of the atoms' spin on three In and one Sc, its nearest Sc (at first 2.00 Å away) moves about 0.2 Å inwards, and its nearest In (at first 2.42 Å away) moves about 0.65 Å inwards. At a charge of −3, one In atom nearby moves 1.1 Å towards the site, and then has 3 F at 2.40 to 2.92 Å, while 2 other In atoms move 0.6 to 0.9 Å towards the site.", "At a charge of −2 or −3 the defect has more electrons than its kind usually holds. The extra electrons may be trapped on the host's atoms beside it, and no run shows whether they would be lower if trapped far away.", "In the study in r²SCAN, the last electron at a charge of −1 is bound hardly more deeply, if at all, than one that traps itself in the perfect crystal, which gains 1.08 eV with its self-interaction avoided. So it may belong or pass to the host, and that charge may not be stable. In our tests on seven alkali halides, DD-RSH-CAM's gap was within 0.45 eV of the measured one in five, and 0.8 and 1.3 eV too wide in the two fluorides. So this gap may be too wide, and levels may lie nearer one edge or both than is given."]}, "run_times": {"this_property": ["Our DFT code, r²SCAN DFPT permittivity and Born charges with their ground state (12 atoms, 75 k-points, further k-points of its own for the field's response): 24 s on 16 vCPUs (AMD EPYC).", "Our DFT code, RPA@r²SCAN dielectric matrix at one q-point with its ground state (12 atoms, 4 k-points, 808 empty bands, 150 eV screening cutoff): 18 s on 16 vCPUs (AMD EPYC).", "Our DFT code, DD-RSH-CAM single point (12 atoms, 48 k-points): 56 s on 16 vCPUs (AMD EPYC).", "Our DFT code, DD-RSH-CAM's screened stand-in single point with band energies (12 atoms, 48 k-points, bands at 2 k-points): 62 s on 16 vCPUs (AMD EPYC).", "Our DFT code, r²SCAN single point (12 atoms, 48 k-points): 6 s on 4 vCPUs (AMD EPYC).", "Our DFT code, HSE06 single point with band energies (12 atoms, 48 k-points, bands at 2 k-points): 67 s on 16 vCPUs (AMD EPYC).", "Our DFT code, r²SCAN single point with band energies (12 atoms, 100 k-points, bands at 4 k-points): 9 s on 4 vCPUs (AMD EPYC).", "Our DFT code, r²SCAN DFPT Γ-point phonons, permittivity and Born charges with their ground state (12 atoms, 75 k-points, further k-points of its own for the field's response): 51 s on 16 vCPUs (AMD EPYC).", "pydefect, finite-size charge corrections, 20 runs: 2 to 4 s each on 4 vCPUs, summing to 57 s.", "Its runs, timed or not, include those on the perfect crystal, and the semilocal search for the defect's structures."]}}